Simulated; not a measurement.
{"formula": "RbZn4(BO3)3", "space_group": "P2/c", "property": "large polarons", "method": {"name": "r²SCAN, by Fröhlich's model and Feynman's solution of it, from the band masses, the Born charges and the vibrations at Γ", "program": "dft", "known_error": "In our tests on six simple semiconductors and halides, the electrons' coupling lay within 20% of the value that follows from measurements in five (listed by Devreese, arXiv:cond-mat/0004497) and was half of it in CuCl (whose measured phonon we took from memory), and holes, edges of d or f bands and compounds of Pb, Bi or Po weren't tested."}, "notes": ["Masses are in electron masses, at the polar phonons' energy from each band edge, and α is the Fröhlich coupling. The model leaves out short-range forces, which can trap a carrier whatever its α.", "Here k is in the reciprocal vectors of the cell that is given.", "The remaining notes are on the crystal's structure and ground state.", "The gap in r²SCAN is typically 20 to 30% too narrow, by our tests."], "caution": "Some of these results are doubtful; see the notes after them.", "values": {"electron_frohlich_coupling": 3.0, "electron_polaron_binding_meV": 137, "electron_polaron_mass_m_e": 0.88, "hole_frohlich_coupling": null, "hole_polaron_binding_meV": null, "hole_polaron_mass_m_e": null, "mean_longitudinal_polar_phonon_meV": 44}, "structure": {"cell": {"a": 6.854, "b": 5, "c": 12.696, "beta": 92.46}, "sites": [["Rb", "2e", 0, 0.2289, 0.25], ["Zn", "4g", 0.209, 0.3348, 0.5609], ["Zn", "4g", 0.487, 0.1494, 0.1246], ["B", "2f", 0.5, 0.6538, 0.25], ["B", "4g", 0.1897, 0.1531, 0.9535], ["O", "2f", 0.5, 0.3773, 0.25], ["O", "4g", 0.0436, 0.2525, 0.8914], ["O", "4g", 0.2628, 0.1057, 0.4381], ["O", "4g", 0.2737, 0.2956, 0.0378], ["O", "4g", 0.4065, 0.2087, 0.669]], "relaxed_in": "r²SCAN", "starting_structure": "a measured one from the Crystallography Open Database"}, "ground_state": {"method": "r²SCAN", "program": "dft", "energy_above_hull_meV_per_atom": 4, "magnetic_order": "none"}, "notes_on_the_results": {"notes": ["ε∞ is 2.80 and ε₀ is 7.40, and 1/ε∞ − 1/ε₀, as a mean over directions, is 0.222. The longitudinal polar modes that screen most lie between 9 and 165 meV. One mean stands for them only roughly.", "Electrons, at Γ: the conductivity mass is 0.47, and α uses ⟨√m⟩² = 0.47. Summed over the polar modes, α is 3.00, and with a mean phonon of 44 meV the length √(ħ/2mω) is 13.6 Å. The polaron is bound by 137 meV, and its mass is 0.88.", "Holes, at the zone-boundary point k = (0.5, 0.5, −0.5): the conductivity mass is 4.3, and α uses ⟨√m⟩² = 6.2, over 2 bands. Summed over the polar modes, α is 10.71, and with a mean phonon of 45 meV the length √(ħ/2mω) is 3.7 Å. The polaron is bound by 670 meV, and its mass is 5200. With the band's anisotropy, the coupling is taken to add to the polaron's mass as α = 16.44 would in a round band. The bands' mixing, which is left out, would make the polaron heavier. By direction and band, the masses run from about 1.3 to 63 or more, so one mass stands for them only roughly. The polaron's binding and mass are unsure, since so strongly coupled a carrier may well trap itself and hop, which a large polaron's model doesn't describe. None of these numbers for the holes counts as a value, since in r²SCAN another valley at Γ, or a flat stretch of the band, lies within 0.05 eV of their edge, and the model leaves that out."]}, "run_times": {"this_property": ["r²SCAN DFPT Γ-point phonons, permittivity and Born charges with their ground state (34 atoms, 24 k-points, further k-points of its own for the field's response): 3.3 min on 16 vCPUs (Intel Xeon).", "r²SCAN single point with band energies, 4 runs (34 atoms, 24 k-points): from 15 s (bands at 5 k-points) to 47 s (bands at 105 k-points) on 16 vCPUs (Intel Xeon), summing to 1.8 min.", "Together these used 81 vCPU-minutes."]}}